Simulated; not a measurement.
{"material": "amorphous SiO₂/largely crystalline HfO₂ with an oxide layer of 50% Lu and 50% Yb", "family": "dipole layers between amorphous silica and largely crystalline hafnia", "design": {"dopant": "Lu", "codopant": "Yb", "share": 50}, "added_cations_1e14_per_cm2": {"Lu": 3.63, "Yb": 3.63}, "method": "Learned potentials made this structure. NEP89 quenched the two films, and PET-MAD relaxed them, and then, with every mass set to 25 u, melted the middle of the stack at 5000 K, held it at 3200 K for 4.5 ps, cooled it to 1400 K in 9 ps and then to 100 K, and relaxed it. r²SCAN in VASP at 420 eV (PAW, Γ point, dipole correction) then relaxed it for up to 12 steps, towards 0.12 eV/Å. Atoms tagged 0 stayed where the potentials put them, and those tagged 2 moved as one body. A threshold shift is the vacuum step of a blank, which is the same stack with a layer of HfO₂, less this stack's. The learned potential is poor for open 4f shells, so it melted Lu in place of Yb, and only the DFT relaxation tells the two apart. There Yb is trivalent, with its 4f electrons held in the core, so their levels are left out of the gap. Our DFT code has no PAW file of Eu, Gd or Yb with 4f in the core, so VASP calculated these cells. The undoped ones are our DFT code's.", "check_against_measurements": "This method missed its check: for six elements, differences between mean shifts were 0.32 V off, where 0.25 was allowed and predicting no change gives 0.44. That supports a large change's direction, and not its size. The other quantities are unchecked. No measured shift was compared for Lu. No measured shift was compared for Yb.", "limits": "There is no silicon channel, gate metal or fixed charge, and the layer was put at the interface by hand. The potentials have no explicit long-range electrostatics. PET-MAD's energies favour large dipoles more than r²SCAN's do, so it probably exaggerates differences between layers. The slab's free faces can set its gap. The melt's height is fixed by an assumed volume for each oxide, which the added thickness mostly repeats.", "note": "This is one small glass. Its step scatters from glass to glass by 0.6 to 1.2 V, depending on the layer, so only the mean of many is a prediction. A state's shares are of its weight inside VASP's PAW spheres, and another division would give other shares.", "zero_of_the_shifts": "The blank only adds HfO₂ to HfO₂, which should shift nothing, yet its vacuum step lies 0.26 ± 0.05 V from that of the stack with no layer, for an unknown cause. So the zero of these shifts is unsure by about that much, and those from the blank were mostly more negative than the measured ones.", "threshold_shift_of_all_cells_V": {"mean": -0.288, "standard_error": 0.083, "cells": 128, "mean_from_the_stack_with_no_layer": -0.023}, "r2SCAN": {"vacuum_step_hafnia_less_silica_eV": 0.857, "slab_gap_eV": 3.352, "highest_filled_state_shares": {"O": 0.94, "Si": 0.0, "Hf": 0.06, "Yb": 0.0, "Lu": 0.0}, "lowest_empty_state_shares": {"O": 0.53, "Si": 0.32, "Hf": 0.02, "Yb": 0.1, "Lu": 0.04}, "threshold_shift_V": -2.559, "largest_force_left_eV_per_angstrom": 0.417, "dopants": {"Lu": {"effective_coordination_number": 5.09, "oxygen_bond_angstrom": 2.2, "share_of_its_oxygens_on_Si": 0.53, "share_of_its_oxygens_on_Hf": 0.47}, "Yb": {"effective_coordination_number": 5.05, "oxygen_bond_angstrom": 2.222, "share_of_its_oxygens_on_Si": 0.74, "share_of_its_oxygens_on_Hf": 0.26}}, "Si_O_Si_bridges": 39, "oxygens_on_one_Si": 18, "O_O_bonds": 0}, "structure_from_the_learned_potentials": {"cell_angstrom": [10.5, 10.5, 29.0], "elements": "O O O O O Si Si Si Si O Si Si O O O O O O O O Si Si O O Si Si O O O O Si O O Si Si O O Si O O Si Si Si Si O Si O O O O O O Si Si O O O Si O O O O O Si O O O O O Si O O Hf O Hf Hf Hf Hf O O O O O O O O O O O Hf O O O O O O O O O O O O O O Hf Hf Hf O O O O O Hf Hf Hf O O O O O Hf Hf Hf Hf Hf Hf O Hf O Hf Hf O O O O O Hf Hf O O Hf O O O O Yb O O Yb Lu O Lu O Yb O Lu O Yb O Lu O O O O", "tags": "01101001111001001110010101100011110000111111101110000111000000000011100122111121112121122122212112121221121221212121121212212222112211112122211211111111111111111111", "positions_angstrom": [[1.5, 6.109, 8.705], [2.988, 1.286, 12.575], [7.659, 8.686, 11.115], [9.453, 1.032, 5.378], [2.519, 9.119, 11.055], [4.208, 8.184, 6.383], [9.647, 2.476, 6.173], [2.039, 7.606, 13.944], [9.149, 8.058, 11.451], [5.089, 8.043, 11.581], [8.243, 4.483, 9.563], [3.072, 6.487, 8.572], [7.533, 4.379, 8.075], [6.891, 6.869, 19.951], [8.498, 3.562, 5.76], [2.8, 2.696, 7.697], [2.265, 1.432, 10.034], [2.152, 3.652, 11.356], [8.568, 4.132, 12.976], [9.347, 2.106, 7.736], [7.524, 4.675, 6.488], [10.45, 5.19, 14.855], [7.769, 8.031, 7.817], [0.706, 4.503, 13.644], [6.704, 9.218, 7.847], [10.494, 6.617, 8.998], [8.814, 6.701, 12.292], [3.265, 4.152, 5.613], [8.193, 6.123, 6.104], [9.105, 8.671, 5.577], [2.948, 2.303, 11.306], [5.132, 9.42, 16.566], [9.084, 0.613, 9.925], [5.346, 1.263, 10.112], [9.963, 10.041, 5.89], [0.976, 9.902, 5.37], [5.645, 8.907, 6.662], [2.952, 1.328, 8.562], [5.586, 0.036, 11.209], [7.747, 1.416, 12.278], [7.77, 5.402, 12.382], [3.424, 7.85, 11.244], [8.135, 1.698, 10.764], [6.416, 8.404, 16.325], [0.976, 5.473, 16.129], [2.338, 2.895, 6.141], [7.315, 8.641, 15.004], [3.534, 6.734, 10.093], [6.8, 1.846, 9.8], [3.351, 7.867, 7.736], [0.69, 3.065, 6.009], [9.98, 10.101, 7.512], [4.397, 5.188, 6.251], [6.127, 9.026, 10.798], [5.882, 8.981, 9.222], [9.704, 0.28, 15.442], [5.934, 4.643, 6.048], [2.359, 10.478, 5.985], [3.961, 5.355, 7.82], [3.424, 9.337, 5.563], [2.252, 0.192, 7.618], [2.692, 1.472, 5.391], [4.458, 0.77, 8.826], [8.807, 7.499, 6.71], [10.143, 7.243, 7.573], [4.354, 6.725, 5.636], [9.654, 5.28, 9.385], [7.36, 5.172, 10.757], [8.862, 3.142, 10.342], [9.003, 0.622, 8.293], [7.481, 0.161, 7.864], [10.113, 7.69, 10.173], [4.071, 5.023, 23.201], [5.221, 3.272, 23.626], [10.465, 10.252, 17.241], [3.098, 5.468, 16.393], [2.581, 5.082, 19.413], [5.489, 10.253, 18.43], [10.471, 3.282, 23.63], [7.06, 8.717, 17.778], [6.889, 3.233, 19.969], [1.752, 3.228, 19.951], [2.779, 3.28, 23.576], [10.106, 8.341, 16.568], [5.542, 5.024, 21.812], [9.156, 10.363, 18.756], [1.73, 6.798, 20.066], [5.541, 8.525, 21.809], [10.468, 10.281, 23.625], [8.096, 8.49, 19.549], [8.026, 10.279, 23.575], [8.068, 8.529, 21.618], [5.542, 1.527, 21.807], [2.483, 3.935, 17.566], [2.776, 10.277, 23.572], [1.614, 10.257, 19.915], [9.109, 6.126, 15.235], [2.82, 1.532, 21.617], [6.591, 2.148, 14.874], [2.819, 8.531, 21.613], [10.473, 1.69, 12.662], [5.218, 10.276, 23.622], [5.216, 6.774, 23.624], [6.488, 3.971, 17.323], [9.854, 6.515, 17.54], [1.407, 10.282, 22.099], [5.362, 2.493, 16.434], [8.07, 5.028, 21.62], [10.467, 6.778, 23.626], [4.564, 4.977, 19.176], [8.025, 6.782, 23.575], [4.122, 1.293, 18.251], [6.66, 3.276, 22.1], [0.36, 3.454, 17.423], [1.41, 3.282, 22.101], [2.932, 6.675, 17.924], [6.68, 1.329, 17.747], [8.071, 1.531, 21.619], [7.974, 5.933, 17.657], [8.028, 3.279, 23.577], [6.518, 4.996, 19.093], [4.069, 8.525, 23.198], [9.319, 8.528, 23.203], [7.995, 1.613, 19.293], [6.656, 6.775, 22.101], [9.322, 5.028, 23.204], [2.775, 6.78, 23.568], [4.074, 1.525, 23.201], [4.252, 9.03, 19.299], [2.409, 1.473, 19.273], [6.658, 10.277, 22.1], [0.291, 8.531, 21.813], [1.121, 1.508, 17.683], [9.315, 2.677, 18.383], [6.845, 10.273, 19.96], [9.776, 3.689, 15.641], [9.323, 1.531, 23.204], [2.437, 8.464, 19.191], [0.292, 1.534, 21.813], [2.82, 5.026, 21.615], [1.405, 6.78, 22.097], [1.925, 9.44, 17.374], [0.293, 5.077, 18.564], [0.291, 5.03, 21.811], [9.791, 7.688, 19.104], [0.141, 3.621, 11.925], [3.036, 7.13, 12.682], [9.904, 9.088, 12.431], [8.841, 1.978, 14.188], [7.11, 5.223, 15.741], [4.712, 9.5, 13.948], [9.431, 8.425, 14.592], [4.562, 2.414, 10.946], [5.127, 7.432, 13.861], [3.148, 7.206, 15.093], [3.269, 9.889, 15.634], [0.595, 6.97, 14.066], [5.104, 0.992, 13.494], [1.821, 9.238, 14.012], [1.221, 10.417, 12.254], [4.048, 1.32, 15.334], [4.584, 4.309, 15.686], [6.566, 5.844, 13.381], [5.776, 6.924, 15.995]]}, "structure_after_r2SCAN": {"cell_angstrom": [10.5, 10.5, 29.0], "elements": "O O O O O Si Si Si Si O Si Si O O O O O O O O Si Si O O Si Si O O O O Si O O Si Si O O Si O O Si Si Si Si O Si O O O O O O Si Si O O O Si O O O O O Si O O O O O Si O O Hf O Hf Hf Hf Hf O O O O O O O O O O O Hf O O O O O O O O O O O O O O Hf Hf Hf O O O O O Hf Hf Hf O O O O O Hf Hf Hf Hf Hf Hf O Hf O Hf Hf O O O O O Hf Hf O O Hf O O O O Yb O O Yb Lu O Lu O Yb O Lu O Yb O Lu O O O O", "tags": "01101001111001001110010101100011110000111111101110000111000000000011100122111121112121122122212112121221121221212121121212212222112211112122211211111111111111111111", "positions_angstrom": [[1.5, 6.109, 8.705], [3.068, 1.37, 12.528], [7.718, 8.775, 11.041], [9.453, 1.032, 5.378], [2.59, 9.198, 10.973], [4.208, 8.184, 6.383], [9.647, 2.476, 6.173], [2.136, 7.745, 13.873], [9.205, 8.152, 11.407], [5.151, 8.069, 11.517], [8.248, 4.514, 9.555], [3.072, 6.487, 8.572], [7.533, 4.379, 8.075], [7.072, 6.915, 19.726], [8.498, 3.562, 5.76], [2.8, 2.696, 7.697], [2.272, 1.463, 10.03], [2.232, 3.739, 11.236], [8.656, 4.195, 12.861], [9.347, 2.106, 7.736], [7.524, 4.675, 6.488], [10.577, 5.145, 14.708], [7.769, 8.031, 7.817], [0.812, 4.702, 13.374], [6.704, 9.218, 7.847], [10.506, 6.632, 8.999], [8.852, 6.807, 12.251], [3.265, 4.152, 5.613], [8.193, 6.123, 6.104], [9.105, 8.671, 5.577], [3.004, 2.38, 11.264], [5.301, 9.533, 16.363], [9.106, 0.631, 9.914], [5.378, 1.302, 10.068], [9.963, 10.041, 5.89], [0.976, 9.902, 5.37], [5.645, 8.907, 6.662], [2.952, 1.328, 8.562], [5.639, 0.082, 11.159], [7.758, 1.443, 12.248], [7.84, 5.479, 12.336], [3.48, 7.916, 11.184], [8.157, 1.723, 10.738], [6.548, 8.479, 16.146], [1.177, 5.487, 15.899], [2.338, 2.895, 6.141], [7.412, 8.65, 14.787], [3.562, 6.758, 10.07], [6.834, 1.871, 9.747], [3.351, 7.867, 7.736], [0.69, 3.065, 6.009], [9.98, 10.101, 7.512], [4.397, 5.188, 6.251], [6.173, 9.073, 10.765], [5.873, 8.986, 9.201], [9.852, 0.278, 15.26], [5.934, 4.643, 6.048], [2.359, 10.478, 5.985], [3.961, 5.355, 7.82], [3.424, 9.337, 5.563], [2.252, 0.192, 7.618], [2.692, 1.472, 5.391], [4.458, 0.77, 8.826], [8.807, 7.499, 6.71], [10.143, 7.243, 7.573], [4.354, 6.725, 5.636], [9.673, 5.292, 9.378], [7.383, 5.247, 10.722], [8.862, 3.164, 10.297], [9.003, 0.622, 8.293], [7.481, 0.161, 7.864], [10.147, 7.738, 10.132], [4.291, 5.047, 22.941], [5.441, 3.296, 23.366], [10.661, 10.27, 17.054], [3.292, 5.53, 16.196], [2.795, 5.109, 19.19], [5.708, 10.32, 18.225], [10.691, 3.306, 23.37], [7.237, 8.791, 17.568], [7.117, 3.248, 19.735], [1.952, 3.243, 19.684], [2.999, 3.304, 23.317], [10.231, 8.37, 16.413], [5.761, 5.047, 21.552], [9.363, 10.369, 18.551], [1.929, 6.816, 19.818], [5.76, 8.549, 21.55], [10.687, 10.305, 23.365], [8.293, 8.518, 19.317], [8.245, 10.303, 23.316], [8.287, 8.553, 21.358], [5.762, 1.55, 21.547], [2.711, 3.977, 17.329], [2.996, 10.3, 23.313], [1.814, 10.281, 19.676], [9.248, 6.074, 15.114], [3.04, 1.556, 21.358], [6.768, 2.199, 14.761], [3.038, 8.554, 21.353], [10.548, 1.772, 12.532], [5.438, 10.299, 23.362], [5.436, 6.797, 23.365], [6.674, 4.018, 17.168], [10.011, 6.519, 17.354], [1.626, 10.306, 21.84], [5.54, 2.56, 16.328], [8.289, 5.052, 21.36], [10.687, 6.802, 23.366], [4.766, 5.004, 18.956], [8.244, 6.806, 23.316], [4.34, 1.364, 18.036], [6.879, 3.3, 21.84], [0.616, 3.44, 17.224], [1.629, 3.306, 21.842], [3.144, 6.708, 17.724], [6.888, 1.385, 17.55], [8.291, 1.555, 21.359], [8.125, 5.986, 17.486], [8.248, 3.303, 23.317], [6.72, 5.034, 18.927], [4.288, 8.548, 22.938], [9.539, 8.552, 22.944], [8.223, 1.639, 19.083], [6.875, 6.799, 21.841], [9.542, 5.052, 22.944], [2.994, 6.804, 23.309], [4.294, 1.549, 22.941], [4.43, 9.13, 19.046], [2.635, 1.487, 19.07], [6.877, 10.301, 21.84], [0.51, 8.554, 21.554], [1.376, 1.504, 17.449], [9.562, 2.642, 18.138], [7.062, 10.312, 19.727], [10.061, 3.613, 15.405], [9.542, 1.555, 22.945], [2.641, 8.488, 18.978], [0.512, 1.558, 21.554], [3.04, 5.049, 21.356], [1.624, 6.803, 21.837], [2.099, 9.436, 17.159], [0.474, 5.074, 18.317], [0.51, 5.053, 21.552], [9.966, 7.674, 18.911], [0.184, 3.702, 11.748], [3.1, 7.22, 12.612], [9.987, 9.198, 12.344], [8.968, 2.002, 14.12], [7.158, 5.32, 15.613], [4.832, 9.593, 13.792], [9.534, 8.47, 14.478], [4.609, 2.48, 10.864], [5.187, 7.515, 13.771], [3.271, 7.338, 14.992], [3.439, 10.032, 15.489], [0.684, 7.155, 13.944], [5.303, 1.076, 13.403], [1.972, 9.387, 13.917], [1.328, 10.518, 12.195], [4.229, 1.437, 15.183], [4.833, 4.428, 15.508], [6.636, 5.904, 13.327], [5.87, 7.009, 15.878]]}, "run_times": ["melt and quench of 2 cells with the learned potential PET-MAD, 64 runs (164 atoms): 2,031 to 5,452 s each on 4 vCPUs (AMD EPYC, Intel Xeon).", "r²SCAN relaxation in VASP, 128 runs (164 atoms): 2,058 to 8,592 s each on 16 vCPUs (AMD EPYC, Intel Xeon).", "HSE06 single point in VASP, 4 runs (164 atoms): 1,301 to 2,022 s each on 16 vCPUs (AMD EPYC, Intel Xeon)."]}